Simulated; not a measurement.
{"layers_of": "NO", "formula": "NO", "series": "Only the coverage changes.", "face": "IrSi(011)", "about": "Part of a network of reactions for the thermal atomic layer deposition of IrSi on itself. The slab was cut from the crystal at rev-vdW-DF2's lattice (a = 5.556, b = 3.295, c = 6.265 Å), and is 7.4 Å thick, with its lowest 50% of atoms held and Si outermost. In rev-vdW-DF2 it had the lowest surface energy, by only 1 to 3%, of 38 endings of 9 low-index faces that aren't polar, each in its smallest cell, at chemical potentials midway between those of the film's equilibria with its two neighbouring solids. In rev-vdW-DF2's tests of this slab with Cl, CO and an adatom, a finer k-mesh than the energies' moved an energy of adsorption by up to 0.03 eV (1.6%), and more held layers by 0.07 eV (4.1%), where the percentages are of those energies' mean size.", "method": "Plane-wave PAW DFT in our DFT code. rev-vdW-DF2 made the structures and vibrations, from starts that learned potentials proposed, and r²SCAN+rVV10, optB88-vdW and RPBE are single points on those structures. optB88-vdW is close kin to rev-vdW-DF2, so their agreement shows little. RPBE has no dispersion, so it binds large fragments too weakly, to the slab and to each other. A star marks what is adsorbed. Energies are electronic, with no zero-point energy unless they say so. PET-MAD ran with D3 dispersion. The slab is Ir48Si48, with its lowest 48 atoms held, in a cell of 1.57 nm² by 22.5 Å, with a dipole correction. Its k-mesh is 2×2 shifted for structures and 2×2 shifted for energies, which are extrapolated from a Gaussian smearing of 0.2 eV. Each energy had a search for lower electronic states. rev-vdW-DF2's also tested for a magnet, and the other methods have spin only where it found one. Each layer is the lowest that was found with every copy whole and touching the slab, and with no atom of the slab over about 1.8 Å from its site. It has to repeat with the cell, so an order that doesn't fit is missed. Copies may not come within bonding distance, of about 1.25 single bonds, except by metal, Si or B atoms, or as bare P. Nothing here tests a layer against breaking up, or against a compound of the film.", "known_errors": ["Against 9 binding energies of H, O and small molecules on Ru, Rh and Ir, derived from measurements, the mean absolute error was 0.33 eV (29% of the mean size) in rev-vdW-DF2, 0.49 (43%) in r²SCAN+rVV10, 0.33 (29%) in optB88-vdW and 0.29 (25%) in RPBE. In rev-vdW-DF2, all of them were too strong. RPBE's error is mostly that of NH₃ and two alkanes, which it binds too weakly or not at all. In rev-vdW-DF2, 7 differences between them of over 0.2 eV (0.61 on average) were 25% off, and 100% had the right sign. So rev-vdW-DF2 missed our pass mark (0.2 eV and 25%, with differences under 50% off and 85% right in sign). Trends between faces are barely tested. No measured case had a halogen, a precursor or a large ligand, or was on Mo or a compound.", "Against the 7 densest layers seen in vacuum on Ru and Rh, the mean absolute error was 0.10 of a layer (17% of the mean size) in rev-vdW-DF2, 0.14 (23%) in r²SCAN+rVV10, 0.10 (17%) in optB88-vdW and 0.08 (14%) in RPBE. Ours end where one more molecule binds by under 30 kT, partly at assumed temperatures, and Cl's and Br's were 56% and 31% too dense in rev-vdW-DF2, though slow sticking may limit the measured ones. Against 2 measured falls of binding with coverage on Ru, the mean absolute error was 0.18 eV (41% of the mean size) in rev-vdW-DF2, 0.15 (34%) in r²SCAN+rVV10, 0.18 (40%) in optB88-vdW and 0.07 (16%) in RPBE. So rev-vdW-DF2 met our pass mark (20% in the layers, and 0.2 eV and 50% in the falls). No measured case was of a large ligand, or on Mo or a compound.", "For 42 random fragments and faces, a search twice as long from another seed differed by 0.010 eV a copy on average over 216 counts (4% of their mean change with coverage), and 0.24 at worst, where no atom of the slab had moved by over 0.8 Å. Where one had, it was 0.037 eV a copy on average over 69 counts (11% of their mean change with coverage), and 0.23 at worst.", "In 54 random cases with no spin in the narrower cells, VASP's r²SCAN+rVV10 gave the changes in a copy's mean energy with coverage within 0.011 eV of this program's on average (2.4% of their mean size), and 0.05 eV at worst."], "search": "At each count the learned potential PET-MAD began 64 to 128 relaxations, of ordered and random arrangements and of changes to the lowest. Another learned potential also ranked the lowest, with short anneals. DFT relaxed up to 5 of each count, and a lower one may exist.", "reaction": "NO(g) → NO*", "how_to_read": "A further copy's energy is the mean for those added since the row before. Structures have z from the clean slab's highest atom. Only the last listed copy vibrates, with everything else still, and it needn't be a typical one.", "clean_face_in_rev-vdW-DF2": {"sides_Å": [[13.18, 0.0], [-5.57, 11.94]], "repeats_of_its_smallest_cell": 4, "work_function_eV": 4.95, "highest_atoms_Å": "Si 3.93 8.14 -1.54; Si -0.75 11.13 -1.54; Si 8.62 5.16 -1.54; Si 0.13 2.17 -1.54; Si 5.28 11.49 -1.54; Si 6.16 2.53 -1.54; Si -3.21 8.50 -1.54; Si 1.47 5.52 -1.54; Ir 6.87 0.32 -0.82; Ir 2.18 3.30 -0.82; Ir 5.99 9.27 -0.82; Ir -2.50 6.29 -0.82; Ir 1.63 7.85 -0.82; Ir -3.06 10.84 -0.82; Ir 6.31 4.87 -0.82; Ir 11.00 1.88 -0.82; Ir 7.51 11.87 -0.60; Ir 8.39 2.92 -0.60; Ir -0.98 8.88 -0.60; Ir 3.71 5.90 -0.60; Ir 3.34 10.33 -0.60; Ir 4.22 1.38 -0.60; Ir 8.02 7.35 -0.60; Ir -0.47 4.36 -0.60; Si 1.00 10.04 0.00; Si 1.89 1.09 0.00; Si 5.69 7.06 0.00; Si 10.38 4.07 0.00; Si 9.12 0.68 0.00; Si 4.43 3.66 0.00; Si 8.24 9.63 0.00; Si -0.25 6.65 0.00"}, "layers": [{"copies": 1, "per_nm²": 0.6, "each_further_copy_eV": {"rev-vdW-DF2": -1.57, "r²SCAN+rVV10": -1.68, "optB88-vdW": -1.49, "RPBE": -0.87, "range": "0.81 eV, 58% of their mean size (0.19 eV without RPBE)", "signs": "agree"}, "in_rev-vdW-DF2": {"copies_by_their_bonds": {"N to 1 Ir and 1 Si; O to 1 Si": 1}, "bonds_to_the_slab_Å": {"N–Ir": "2.09", "N–Si": "1.84", "O–Si": "1.74"}, "mean_bader_charge_e": -1.66, "work_function_eV": 5.24, "largest_move_of_a_slab_atom_Å": 0.32, "the_last_copy's_wavenumbers_cm-1": "179 313 417 497 556 696", "structure_Å": "N -0.41 9.07 1.08; O -0.25 7.72 1.60"}}, {"copies": 4, "per_nm²": 2.5, "each_further_copy_eV": {"rev-vdW-DF2": -1.7, "r²SCAN+rVV10": -1.7, "optB88-vdW": -1.67, "RPBE": -1.07, "range": "0.63 eV, 41% of their mean size (0.03 eV without RPBE)", "signs": "agree"}, "mean_of_all_copies_eV": {"rev-vdW-DF2": -1.66, "r²SCAN+rVV10": -1.7, "optB88-vdW": -1.63, "RPBE": -1.02}, "in_rev-vdW-DF2": {"copies_by_their_bonds": {"N to 1 Ir and 1 Si; O to 1 Si": 3, "N to 2 Ir": 1}, "bonds_to_the_slab_Å": {"N–Ir": "1.96 to 2.11", "N–Si": "1.83 to 1.84", "O–Si": "1.73 to 1.74"}, "to_the_nearest_other_copy_Å": "3.62 to 4.40", "mean_bader_charge_e": -1.33, "work_function_eV": 5.77, "largest_move_of_a_slab_atom_Å": 0.5, "the_last_copy_is_bonded": "N to 1 Ir and 1 Si; O to 1 Si", "the_last_copy's_wavenumbers_cm-1": "187 320 418 507 573 728", "structure_Å": "N 8.92 3.03 1.10; O 9.12 1.67 1.63; N -0.47 8.97 1.12; O -0.34 7.61 1.61; N 5.55 0.63 1.10; O 5.70 0.59 2.27; N 4.22 6.15 1.07; O 4.36 4.82 1.65"}}, {"copies": 6, "per_nm²": 3.8, "each_further_copy_eV": {"rev-vdW-DF2": -1.75, "r²SCAN+rVV10": -1.73, "optB88-vdW": -1.74, "RPBE": -1.13, "range": "0.62 eV, 39% of their mean size (0.02 eV without RPBE)", "signs": "agree"}, "mean_of_all_copies_eV": {"rev-vdW-DF2": -1.69, "r²SCAN+rVV10": -1.71, "optB88-vdW": -1.66, "RPBE": -1.05}, "in_rev-vdW-DF2": {"copies_by_their_bonds": {"N to 1 Ir and 1 Si; O to 1 Si": 4, "N to 2 Ir": 2}, "bonds_to_the_slab_Å": {"N–Ir": "1.96 to 2.11", "N–Si": "1.82 to 1.83", "O–Si": "1.73"}, "to_the_nearest_other_copy_Å": "3.58 to 4.40", "mean_bader_charge_e": -1.22, "work_function_eV": 6.0, "largest_move_of_a_slab_atom_Å": 0.52, "the_last_copy_is_bonded": "N to 1 Ir and 1 Si; O to 1 Si", "the_last_copy's_wavenumbers_cm-1": "187 318 426 511 573 724", "structure_Å": "N 8.88 2.97 1.12; O 9.05 1.61 1.63; N -0.49 8.94 1.12; O -0.33 7.58 1.63; N 9.34 6.58 1.10; O 9.49 6.51 2.27; N 5.53 0.61 1.10; O 5.69 0.54 2.27; N -5.14 12.10 1.09; O -5.02 10.78 1.68; N 4.23 6.13 1.08; O 4.35 4.81 1.68"}}, {"copies": 8, "per_nm²": 5.1, "each_further_copy_eV": {"rev-vdW-DF2": -1.56, "r²SCAN+rVV10": -1.78, "optB88-vdW": -1.78, "RPBE": -0.41, "range": "1.37 eV, 99% of their mean size (0.22 eV without RPBE)", "signs": "agree"}, "mean_of_all_copies_eV": {"rev-vdW-DF2": -1.66, "r²SCAN+rVV10": -1.73, "optB88-vdW": -1.69, "RPBE": -0.89}, "in_rev-vdW-DF2": {"copies_by_their_bonds": {"N to 1 Ir and 1 Si; O to 1 Si": 8}, "bonds_to_the_slab_Å": {"N–Ir": "2.04", "N–Si": "1.79", "O–Si": "1.72"}, "to_the_nearest_other_copy_Å": "3.06", "mean_bader_charge_e": -1.76, "work_function_eV": 6.25, "largest_move_of_a_slab_atom_Å": 0.74, "the_last_copy's_wavenumbers_cm-1": "200 336 358 524 636 769", "structure_Å": "N 4.26 2.21 0.99; O 3.13 1.88 1.86; N 3.37 11.17 0.99; O 2.24 10.83 1.86; N 8.06 8.18 0.99; O 6.93 7.85 1.86; N -0.43 5.20 0.99; O -1.56 4.86 1.86; N -0.23 9.27 0.99; O -0.06 8.11 1.86; N 4.45 6.28 0.99; O 4.62 5.12 1.86; N 9.14 3.30 0.99; O 9.31 2.14 1.86; N -4.92 12.25 0.99; O -4.75 11.09 1.86"}}, {"copies": 10, "per_nm²": 6.4, "mean_of_all_copies_eV": {"rev-vdW-DF2": -1.69, "r²SCAN+rVV10": -1.77, "optB88-vdW": -1.68, "RPBE": -0.95}, "in_rev-vdW-DF2": {"copies_by_their_bonds": {"N to 1 Ir and 1 Si; O to 1 Si": 4, "N to 2 Ir": 2, "N to 1 Ir and 2 Si; O to 1 Si": 2, "N to 1 Ir; O to 1 Si": 2}, "bonds_to_the_slab_Å": {"N–Ir": "1.85 to 2.23", "N–Si": "1.77 to 2.32", "O–Si": "1.66 to 1.77"}, "to_the_nearest_other_copy_Å": "2.65 to 2.91", "mean_bader_charge_e": -1.32, "work_function_eV": 6.21, "largest_move_of_a_slab_atom_Å": 1.39, "the_last_copy_is_bonded": "N to 1 Ir; O to 1 Si", "the_last_copy's_wavenumbers_cm-1": "167 280 381 426 589 1089", "structure_Å": "N 6.88 5.47 0.66; O 6.94 5.24 1.82; N 8.24 8.29 1.09; O 7.09 8.26 2.06; N 4.29 1.85 1.11; O 3.06 1.49 1.80; N -0.13 4.66 1.16; O 0.24 5.79 1.68; N -0.22 9.47 1.10; O 0.29 8.42 2.05; N 3.45 11.07 0.99; O 2.27 10.80 1.84; N 8.81 3.20 1.12; O 8.96 1.93 1.79; N -2.19 7.10 0.68; O -2.44 7.06 1.84; N -5.06 12.29 0.99; O -4.83 11.11 1.84; N 3.88 6.30 1.16; O 4.72 7.14 1.69"}}, {"copies": 12, "per_nm²": 7.6, "mean_of_all_copies_eV": {"rev-vdW-DF2": -1.61, "r²SCAN+rVV10": -1.6, "optB88-vdW": -1.62, "RPBE": -0.88}, "in_rev-vdW-DF2": {"copies_by_their_bonds": {"N to 1 Ir and 1 Si; O to 1 Si": 6, "N to 2 Ir": 3, "N to 1 Ir and 2 Si; O to 1 Si": 1, "N to 2 Ir and 1 Si; O to 1 Si": 1, "N to 1 Ir": 1}, "bonds_to_the_slab_Å": {"N–Ir": "1.84 to 2.17", "N–Si": "1.77 to 2.37", "O–Si": "1.67 to 1.78"}, "to_the_nearest_other_copy_Å": "2.80 to 3.10", "mean_bader_charge_e": -1.26, "work_function_eV": 6.29, "largest_move_of_a_slab_atom_Å": 1.08, "the_last_copy_is_bonded": "N to 1 Ir", "the_last_copy's_wavenumbers_cm-1": "72 112 334 385 464 1797", "structure_Å": "N -0.33 5.05 1.05; O -1.50 4.55 1.82; N 5.64 8.45 1.10; O 6.74 8.99 1.90; N -0.41 9.21 1.00; O -0.43 7.94 1.71; N -3.63 9.96 1.09; O -3.48 11.16 2.00; N 9.14 3.26 0.92; O 9.08 2.05 1.74; N 5.90 4.23 1.18; O 5.90 5.51 1.94; N 11.83 0.88 0.84; O 11.82 1.25 1.97; N 2.41 6.79 0.86; O 2.37 7.10 2.00; N 2.55 2.05 0.81; O 3.13 2.89 1.85; N 3.35 11.04 1.02; O 2.20 10.49 1.75; N 5.55 0.71 0.90; O 5.82 0.77 2.05; N 8.52 6.89 1.35; O 9.03 6.93 2.39"}}, {"copies": 14, "per_nm²": 8.9, "mean_of_all_copies_eV": {"rev-vdW-DF2": -1.4, "r²SCAN+rVV10": -1.4, "optB88-vdW": -1.39, "RPBE": -0.66}, "in_rev-vdW-DF2": {"copies_by_their_bonds": {"N to 1 Ir and 1 Si; O to 1 Si": 7, "N to 1 Ir and 1 Si": 4, "N to 1 Ir": 2, "N to 2 Ir": 1}, "bonds_to_the_slab_Å": {"N–Ir": "1.93 to 2.23", "N–Si": "1.76 to 1.98", "O–Si": "1.69 to 1.77"}, "to_the_nearest_other_copy_Å": "2.24 to 3.01", "mean_bader_charge_e": -1.06, "work_function_eV": 6.15, "largest_move_of_a_slab_atom_Å": 1.06, "the_last_copy_is_bonded": "N to 1 Ir and 1 Si; O to 1 Si", "the_last_copy's_wavenumbers_cm-1": "217 349 405 550 665 839", "structure_Å": "N 11.85 0.75 0.65; O 11.95 1.03 1.80; N 0.97 11.55 1.19; O 0.56 12.13 2.18; N 3.23 10.19 1.15; O 3.65 11.46 1.58; N 8.60 8.09 0.81; O 9.06 7.55 1.80; N 4.22 1.16 1.55; O 3.95 1.71 2.54; N 4.05 6.53 0.87; O 3.42 6.55 1.90; N 6.35 9.21 1.16; O 6.18 8.01 1.91; N 1.61 3.56 1.66; O 1.23 3.03 2.62; N -0.51 9.62 0.95; O -1.12 9.53 1.98; N -3.64 10.55 1.28; O -3.84 11.94 1.73; N 1.39 8.01 1.11; O 0.42 7.31 1.79; N 6.13 5.04 1.01; O 5.14 4.15 1.59; N -0.47 4.91 1.04; O -1.64 4.47 1.80; N 9.02 3.30 0.92; O 9.14 2.10 1.72"}}, {"copies": 15, "per_nm²": 9.5, "mean_of_all_copies_eV": {"rev-vdW-DF2": -1.34, "r²SCAN+rVV10": -1.32, "optB88-vdW": -1.31, "RPBE": -0.59}, "in_rev-vdW-DF2": {"copies_by_their_bonds": {"N to 1 Ir and 1 Si; O to 1 Si": 5, "N to 1 Ir and 1 Si": 5, "N to 1 Ir": 2, "N to 1 Ir and 1 Si; O to 1 Ir": 1, "N to 1 Ir; O to 1 Si": 1, "N to 2 Si": 1}, "bonds_to_the_slab_Å": {"N–Ir": "1.89 to 2.17", "N–Si": "1.80 to 1.98", "O–Ir": "2.23", "O–Si": "1.70 to 1.82"}, "to_the_nearest_other_copy_Å": "2.26 to 2.71", "mean_bader_charge_e": -0.99, "work_function_eV": 6.1, "largest_move_of_a_slab_atom_Å": 1.09, "the_last_copy_is_bonded": "N to 2 Si", "the_last_copy's_wavenumbers_cm-1": "56 194 361 442 685 1415", "structure_Å": "N 1.45 7.89 1.08; O 0.52 7.10 1.71; N 8.69 7.90 0.82; O 9.26 7.38 1.76; N 1.36 2.53 0.95; O 0.18 2.99 1.23; N -0.50 9.48 0.99; O -1.10 9.42 2.03; N 12.22 -0.17 1.26; O 12.24 0.18 2.36; N 8.13 3.37 1.16; O 8.88 4.28 1.66; N 4.11 6.58 0.83; O 3.48 6.61 1.86; N -3.54 10.44 1.29; O -3.70 11.78 1.82; N 6.46 9.20 1.13; O 6.25 7.98 1.88; N 6.10 5.04 0.98; O 5.09 4.17 1.54; N 4.20 1.20 1.55; O 4.01 1.81 2.52; N 0.90 11.46 1.12; O 0.50 12.02 2.12; N 3.23 10.16 1.21; O 3.54 11.53 1.55; N 10.80 2.79 0.80; O 11.00 2.36 1.94; N 11.56 5.54 1.86; O 11.75 5.46 3.07"}}, {"copies": 16, "per_nm²": 10.2, "mean_of_all_copies_eV": {"rev-vdW-DF2": -1.3, "r²SCAN+rVV10": -1.24, "optB88-vdW": -1.29, "RPBE": -0.7}, "in_rev-vdW-DF2": {"copies_by_their_bonds": {"N to 1 Si": 8, "N to 1 Ir": 4, "N to 2 Ir": 4}, "bonds_to_the_slab_Å": {"N–Ir": "1.86 to 2.15", "N–Si": "1.79 to 1.86"}, "to_the_nearest_other_copy_Å": "1.86 to 2.98", "mean_bader_charge_e": -0.43, "work_function_eV": 5.92, "moment_of_the_cell_μB": 1.29, "largest_move_of_a_slab_atom_Å": 0.42, "the_last_copy_is_bonded": "N to 2 Ir", "the_last_copy's_wavenumbers_cm-1": "116 188 291 334 489 1548", "structure_Å": "N -1.04 6.13 1.99; O -0.60 6.16 3.10; N 10.99 4.67 1.91; O 10.98 4.20 3.01; N 8.22 9.96 2.03; O 7.84 9.48 3.06; N 7.46 3.50 1.43; O 7.92 4.03 2.38; N 5.18 7.89 1.64; O 5.67 7.96 2.73; N 5.58 3.93 1.62; O 5.50 4.60 2.61; N 0.92 3.78 0.98; O 1.03 3.84 2.16; N 1.98 1.01 2.06; O 1.57 0.18 2.83; N 8.94 0.81 2.03; O 9.47 1.37 2.95; N 4.20 9.65 1.38; O 4.48 10.19 2.38; N 2.55 6.76 0.97; O 2.49 6.68 2.16; N 12.01 0.96 0.98; O 12.22 1.37 2.08; N 0.63 11.10 1.67; O 1.22 11.25 2.71; N 5.08 0.71 1.46; O 5.29 1.30 2.45; N 8.61 6.95 1.49; O 9.31 7.12 2.41; N -2.11 9.85 0.98; O -1.95 10.23 2.09"}}], "denser_layers": "With 17 copies PET-MAD's relaxations left no such layer: two copies came within bonding distance (31 starts); a copy rose out of contact with the slab (1 start). DFT didn't try that count. So the last row is where the search ended, and a real layer may saturate before or after it.", "unevenness": "In rev-vdW-DF2 these counts lie above patches of a thinner and a denser layer: 8 (0.27 eV a cell), 14 (0.38 eV a cell), 15 (0.35 eV a cell). Either the copies gather into islands, or the denser layer rebuilds the face, or the cell or the search missed a lower arrangement.", "whether_the_methods_agree_on_further_copies": {"margin_eV": 0.05, "on_each_member's_sign": {"agree": 4, "disagree": 0}, "on_each_pair's_order": {"agree": 1, "disagree": 2, "too_close_to_tell": 3}}, "doubts": ["Some of these results are doubtful; see the notes after them."], "notes_on_the_results": {"doubts": ["The layer of 16 had the program's warning on its electronic state: changed order.", "With 10, 12, 14, 15 in the cell, atoms of the slab move by up to 1.4 Å, which the listed structures don't show. So those energies include a lifting of atoms or a rebuilding of the face, which wasn't searched for itself. They can lie several eV a cell above the lowest, so no further copy's energy is listed between such a row and the next."]}, "run_times": ["a search for a fragment's layers with the learned potential PET-MAD (136 atoms): 5,134 s on 16 vCPUs (AMD EPYC).", "anneals by molecular dynamics, and relaxations with a learned potential, and not DFT, 9 runs (98 to 128 atoms): 102 to 159 s each on one shared H100.", "relaxations with a learned potential, and not DFT, 9 runs (98 to 128 atoms): 1 to 3 s each on one shared H100.", "rev-vdW-DF2 relaxation of a slab in our DFT code, 40 runs (96 to 128 atoms): 55 to 754 s each on 16 vCPUs (AMD EPYC, Intel Xeon).", "rev-vdW-DF2 single point on a slab in our DFT code, with a search for lower electronic states, 12 runs (96 to 128 atoms): 24 to 1,866 s each on 16 vCPUs (AMD EPYC, Intel Xeon).", "r²SCAN+rVV10 single point on a slab in our DFT code, with a search for lower electronic states, 10 runs (96 to 128 atoms): 126 to 814 s each on 16 vCPUs (AMD EPYC).", "optB88-vdW single point on a slab in our DFT code, with a search for lower electronic states, 10 runs (96 to 128 atoms): 24 to 360 s each on 16 vCPUs (AMD EPYC).", "RPBE single point on a slab in our DFT code, with a search for lower electronic states, 10 runs (96 to 128 atoms): 22 to 293 s each on 16 vCPUs (AMD EPYC, Intel Xeon).", "rev-vdW-DF2 force constants of an adsorbate by finite differences in our DFT code, 9 runs (98 to 128 atoms): 294 to 767 s each on 16 vCPUs (AMD EPYC)."]}